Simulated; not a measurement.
{"formula": "Mo5Si3", "space_group": "I4/mcm", "property": "surface energy and work function", "of": {"face": "(1 1 0)", "termination": "half a plane of Si, with 2 Mo at 1.00 Å beneath it as cut"}, "method": {"name": "r²SCAN on a slab", "program": "dft", "known_error": "In our r²SCAN tests, work functions were 0.2 eV too low on average and up to 0.7 (37 faces of 16 crystals), and five elements' mean surface energies within 21% of measurement; compounds' are untested."}, "notes": ["The surface stress is rough: in our test on one face of a metal, it went from 0.8 to 1.9 N/m with the mesh and the thickness.", "The cut leaves half of one plane on each side, and a face that ends in a whole plane can have very different values.", "The cut breaks 36.0 Mo–Si (2.53 to 2.59 Å), 24.0 Mo–Mo (3.16 to 3.23 Å) and 3.0 Si–Si (2.45 Å) bonds per nm², for the two new faces together.", "The slab is bare and stoichiometric. A learned potential (PET-OMat) chose its cut and starting positions, from which r²SCAN relaxed it. A reconstruction may have been missed, and no other thickness was tried."], "structure": {"cell": {"a": 9.644, "c": 4.891}, "sites": [["Mo", "4b", 0, 0.5, 0.25], ["Mo", "16k", 0.077, 0.224, 0], ["Si", "4a", 0, 0, 0.25], ["Si", "8h", 0.1672, 0.6672, 0]], "relaxed_in": "r²SCAN", "starting_structure": "a measured one from the Crystallography Open Database", "slab": {"atoms": 64, "thickness_A": 13.6, "surface_cell": {"a": 7.24, "b": 9.78, "gamma": 109.7}}}, "values": {"surface_energy_J_per_m2": 2.47, "work_function_eV": 4.78, "tensile_surface_stress_averaged_over_directions_N_per_m": 3.4, "outer_atoms_move_out_from_slab_middle_A": {"Si": -0.07}}, "ground_state": {"method": "r²SCAN", "program": "dft", "energy_above_hull_meV_per_atom": 0, "magnetic_order": "none"}, "notes_on_the_results": {"notes": ["Another cut of this face gives 2.53 J/m², as the mean of its two sides."]}, "run_times": {"this_property": ["The learned potential PET-OMat, first guess at the structure, which DFT may not use (16 atoms): 8 s on 4 vCPUs (Intel Xeon).", "The learned potential PET-OMat, screening and relaxations of candidate slabs, 4 runs (at most 112 atoms): from 52 s (1 face) to 4.7 min (12 faces) on 16 vCPUs, summing to 7.6 min.", "r²SCAN relaxation in a fixed cell, 4 runs (cell with vacuum): from 3.1 min (48 atoms, 32 k-points, 5 steps) to 4.7 min (64 atoms, 20 k-points, 5 steps) on 16 vCPUs (AMD EPYC), summing to 16 min.", "r²SCAN single point, 8 runs: from 20 s (16 atoms, 960 k-points) to 5.9 min (48 atoms, 64 k-points, cell with vacuum) on 16 vCPUs, summing to 17 min.", "Together these used 11 vCPU-hours.", "These runs were for 4 cuts of its faces together."]}}